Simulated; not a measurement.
{"title": "NF₃ breaking its N–F bond, on bare Pd(111)", "sort": "an etchant's dissociation", "process": "chemical etching, by neutral molecules or atoms in a vacuum, with no ions, light or solvent", "equation": "the surface + NF₃(g) → F (on 3 Pd) + NF₂ (on 1 Pd)", "notation": "A star marks an atom that is bound to the rest of the solid, a dot a dangling bond, and (g) one molecule or atom in the gas.", "surface": "bare Pd(111).", "molecules": ["NF₃, nitrogen trifluoride"], "series": [{"series": "A molecule breaks one of its bonds on a bare surface (the surface: bare Pd(111))", "what_changes": "the etchant", "here": "NF₃"}, {"series": "A molecule breaks one of its bonds on a bare surface (the etchant: NF₃)", "what_changes": "the surface and its site", "here": "bare Pd(111)"}], "method": {"slab": "The slab was cut from the bulk crystal, with 4 atomic layers. The lowest 2 are held at the bulk's places. For this record DFT relaxed all but the 32 held atoms of the slab's 64 (Pd₆₄), in a periodic cell of 11.00 by 11.00 Å at 120° (1.05 nm²) that is 22.5 Å high.", "dft": "Plane-wave PAW DFT, with a cutoff of 570 eV (around which the plane waves fade out), a 3×3 mesh of k-points shifted from Γ by 0.5 and 0.5 of a step, Gaussian smearing of 0.2 eV and a dipole correction. Each gas is one molecule in a box, at the same cutoff. Structures were converged on r²SCAN+rVV10's own forces, to 0.03 eV/Å unless a doubt says otherwise, by our optimiser, in which a learned potential only chooses the next point. Each energy is then a single point with a search for lower electronic states, magnetic ones included. That search keeps the metal's magnetic order.", "search": "Paths were searched with the potential PET-MAD (PET-MAD-S 1.6, learned from r²SCAN without spin), with D3(BJ) added. From 2 choices of reacting atoms it relaxed 100 poses with the bonds half made, tried to climb from 16 of them to saddles, and drove the bonds from 10 other starts, and found 12 paths, repeats included. The choices were of these sorts: with only F drawn to Pd; with F drawn to Pd and N to Pd. 4 of the lowest paths were then tried in DFT. The record gives one that runs downhill from the gas if there is one, and otherwise the lowest, preferring those without side reactions. Each saddle has a negative curvature in DFT, and was followed down on both sides. A lower path, or another reaction altogether, may exist. Any barrier between the gas and the path's start wasn't searched for in DFT. Beside those counts, a second search from 36 new starts, with another learned potential, offered DFT one further path. The path that is given came from it. The lowest product was sought from poses of the whole gas, and then by 637 relaxations in another learned potential, with the fragments set down at random sites or as in like cases' products. DFT relaxed 4 of the forms that those searches gave. The times that are listed leave out those searches' runs on the potentials.", "zero_point_terms": "They are harmonic, from the vibrations of 5 atoms at and around the reacting bonds, with all the others held.", "warnings": "The optimiser's points go through the program's interface for dynamics, which can warn of a trajectory's energy whenever the search jumps to an unrelated structure. A real change of electronic state at a given structure shows against its single point, and is then listed as a doubt."}, "known_errors": ["This sort of step hasn't been checked against measurements. Where 17 saddles from the same search were set against experiments, mostly for small molecules on silicon and metals, r²SCAN+rVV10's energy from the gas was off by 0.38 eV on average (70% of their mean size), and too low in 16. In a related check of 14 measured bonds of H, O, Cl and I atoms to metals, r²SCAN+rVV10 overbound by a mean 12% (28% in the four with a halogen), where RPBE erred by 5%.", "In a random 44 steps with a whole barrier, a harder search from another seed moved that by a mean 0.04 eV (3%), and lowered no highest saddle by over 0.05 eV, but in two it found only a barrier 0.3 or 0.5 eV (5 or 48%) higher. Of eight with a partial or stray path, it lowered one by 1.05 eV (75% of those barriers' mean). Of 11 with no barrier, it gave a saddle in one. ", "Energies are electronic ones, extrapolated to no smearing, with no zero-point, thermal or entropy terms and no spin–orbit coupling. They hold for this slab and coverage, and the slab's size wasn't varied for this case."], "doubts": ["Some of these results are doubtful; see the notes after them."], "reacting_bonds": {"mechanism_searched": "One N–F bond parts. The halves were drawn towards open atoms of the surface, but are free to end anywhere, or to part further.", "site_and_mechanism": "with only F drawn to Pd", "bonds_to_break": ["F66–N65"], "pairs_that_the_search_drew_together": ["Pd49–F66"]}, "outcome": "One saddle was found on the path. The lowest product found with no other bond of the gas parted is F (on 3 Pd) + NF₂ (on 2 Pd).", "values": [{"quantity": "barrier", "definition": "The energy of the saddle less that of the path's start.", "eV": {"r²SCAN+rVV10": 0.17, "rev-vdW-DF2": 0.12, "RPBE": 0.24}, "agreement": "The slab's 2 methods with dispersion span 0.05 eV, or 29% of r²SCAN+rVV10's value.", "zero_point_term_to_add_eV": {"r²SCAN+rVV10": -0.05}}, {"quantity": "saddle's energy from the gas", "definition": "The energy of the saddle less that of the reactants apart. It's negative where the saddle lies below the gas's level.", "eV": {"r²SCAN+rVV10": -0.24, "rev-vdW-DF2": -0.11, "RPBE": 0.59}, "agreement": "The slab's 2 methods with dispersion agree on the sign, and span 0.13 eV, or 54% of r²SCAN+rVV10's value. RPBE, without dispersion, has the opposite sign to r²SCAN+rVV10.", "zero_point_term_to_add_eV": {"r²SCAN+rVV10": -0.04}}, {"quantity": "reverse barrier", "definition": "The energy of the saddle less that of the path's end.", "eV": {"r²SCAN+rVV10": 1.66, "rev-vdW-DF2": 1.35, "RPBE": 1.24}, "agreement": "The slab's 2 methods with dispersion span 0.31 eV, or 19% of r²SCAN+rVV10's value.", "zero_point_term_to_add_eV": {"r²SCAN+rVV10": 0.0}}, {"quantity": "largest rise", "definition": "Each method's own largest rise from one state to a later one, between the reactants and the products, among the states that it calculated. In r²SCAN+rVV10 it's from the path's start to the saddle.", "eV": {"r²SCAN+rVV10": 0.17, "rev-vdW-DF2": 0.12, "RPBE": 0.59}, "agreement": "The slab's 2 methods with dispersion span 0.05 eV, or 29% of r²SCAN+rVV10's value.", "zero_point_term_to_add_eV": {"r²SCAN+rVV10": -0.05}}, {"quantity": "adsorption energy", "definition": "The energy of the path's start less that of the reactants apart. It's negative where the gas binds, before it reacts. Only places near the reacting sites were searched.", "eV": {"r²SCAN+rVV10": -0.42, "rev-vdW-DF2": -0.23, "RPBE": 0.36}, "zero_point_term_to_add_eV": {"r²SCAN+rVV10": 0.01}}, {"quantity": "reaction energy", "definition": "The energy of the path's end less that of the reactants apart. It's negative where the step releases energy. The product is the minimum in which this path ends, and may not be the lowest.", "eV": {"r²SCAN+rVV10": -1.9, "rev-vdW-DF2": -1.47, "RPBE": -0.64}, "zero_point_term_to_add_eV": {"r²SCAN+rVV10": -0.04}}, {"quantity": "reaction energy to the lowest product found", "definition": "The energy of the same bond's splitting, to the lowest product of a separate search over sites and conformers, which a learned potential proposed and DFT relaxed. No path to that product was calculated. This case's series take this value. In it N65 is bonded to F67, F68, Pd54 and Pd59; F66 is bonded to Pd49, Pd64 and Pd61.", "eV": {"r²SCAN+rVV10": -2.07, "rev-vdW-DF2": -1.63, "RPBE": -0.65}}], "rate_constants": {"about": "log₁₀ of rates in s⁻¹ over one saddle at one site, by harmonic transition-state theory. Each takes its method's energies, and r²SCAN+rVV10's quantum vibrations of the atoms that the zero-point terms cover, with those under 50 cm⁻¹ raised to that. The spread is that of the methods with dispersion. It isn't the whole error, since tunnelling, other paths, anharmonic motion and the other atoms' entropy are left out. None is given where a barrier is too low for the theory, or from a molecule that the method binds by under 3kT. They haven't been checked against measurements, and aren't rates of growth or etching.", "tables": [{"of": "From the gas over the saddle. It's for a free site and an ideal gas at 1 Torr, and holds while adsorbed molecules mostly desorb again. None is given where they would mostly fill the site.", "rates": [{"celsius": 25, "log10_per_second": {"r²SCAN+rVV10": null, "rev-vdW-DF2": 3.7, "RPBE": -8.2}}, {"celsius": 250, "log10_per_second": {"r²SCAN+rVV10": 4.4, "rev-vdW-DF2": 3.1, "RPBE": -3.7}, "spread_in_decades": 1.3}, {"celsius": 600, "log10_per_second": {"r²SCAN+rVV10": 3.8, "rev-vdW-DF2": 3.0, "RPBE": -1.0}, "spread_in_decades": 0.8}]}, {"of": "From the path's start over the saddle. The molecule can desorb instead, so this doesn't rank gases by how readily they react.", "rates": [{"celsius": 25, "log10_per_second": {"r²SCAN+rVV10": 10.3, "rev-vdW-DF2": 11.2, "RPBE": null}, "spread_in_decades": 0.9}, {"celsius": 250, "log10_per_second": {"r²SCAN+rVV10": 11.4, "rev-vdW-DF2": 11.9, "RPBE": null}, "spread_in_decades": 0.5}, {"celsius": 600, "log10_per_second": {"r²SCAN+rVV10": 12.0, "rev-vdW-DF2": null, "RPBE": null}}]}, {"of": "Backwards from the path's end over the saddle.", "rates": [{"celsius": 25, "log10_per_second": {"r²SCAN+rVV10": -15.6, "rev-vdW-DF2": -10.4, "RPBE": -8.4}, "spread_in_decades": 5.2}, {"celsius": 250, "log10_per_second": {"r²SCAN+rVV10": -3.5, "rev-vdW-DF2": -0.5, "RPBE": 0.6}, "spread_in_decades": 3.0}, {"celsius": 600, "log10_per_second": {"r²SCAN+rVV10": 2.9, "rev-vdW-DF2": 4.7, "RPBE": 5.4}, "spread_in_decades": 1.8}]}]}, "notes": ["In rev-vdW-DF2 the atoms' moments differ much from r²SCAN+rVV10's in the surface before the step, the path's start, the saddle and the path's end.", "In RPBE the atoms' moments differ much from r²SCAN+rVV10's in the surface before the step, the path's start, the saddle and the path's end."], "states": {"about": "All of these are r²SCAN+rVV10's, unless a key names another method. An atom's number is its place in the cell, and a bonded neighbour is any atom within about 1.3 times the sum of the covalent radii, which at a saddle can be a mere contact. Energies count from the surface before the step, with any arriving gas far away. An imaginary wavenumber is from DFT's curvature along a direction that the optimiser's model gave, so its size is a lower limit. Atoms' moments are Hirshfeld's. Where a molecule has no bound empty level, its LUMO is a state of its box. A d band's centre is taken from 10 eV below the Fermi level to 5 eV above. The dipole is the whole cell's, and is positive where its positive end is on top.", "in_order": [{"state": "the surface before the step", "is": "a minimum", "bonded_neighbours_Å": {"Pd49": "9 Pd at 2.75 to 2.76"}, "bader_charges_e": {"Pd49": -0.04}, "moments_muB": {"cell": 25.02, "Pd49": 0.33}, "work_function_eV": 5.27, "d_band_centres_from_the_fermi_level_eV": {"Pd49": -1.94}, "cell's_moment_by_method_muB": {"r²SCAN+rVV10": 25.0, "rev-vdW-DF2": 0.0, "RPBE": 0.0}, "dipole_e_Å": 0.0}, {"state": "the arriving gas", "is": "a molecule of NF₃", "lengths_Å": {"F66–N65": 1.38}, "bonded_neighbours_Å": {"N65": "F67 1.38, F68 1.38, F66 1.38", "F66": "N65 1.38"}, "bader_charges_e": {"N65": 0.88, "F66": -0.29}, "homo_lumo_gap_eV": {"r²SCAN+rVV10": 8.08}}, {"state": "the path's start", "is": "a minimum", "energy_eV": -0.42, "lengths_Å": {"F66–N65": 1.39, "Pd49–F66": 3.29}, "bonded_neighbours_Å": {"Pd49": "9 Pd at 2.73 to 2.77", "N65": "F68 1.38, F67 1.38, F66 1.39, Pd61 2.25", "F66": "N65 1.39"}, "bader_charges_e": {"Pd49": -0.03, "N65": 0.81, "F66": -0.28, "sum over the atoms from the gas": -0.05}, "moments_muB": {"cell": 25.02, "Pd49": 0.33, "N65": 0.01, "F66": 0.0}, "work_function_eV": 5.06, "dipole_e_Å": 0.12, "other_bonds_since_the_reactants": "Pd61–N65 formed"}, {"state": "the saddle", "is": "a saddle", "energy_eV": -0.24, "lengths_Å": {"F66–N65": 1.62, "Pd49–F66": 2.52}, "imaginary_wavenumber_per_cm": 293, "bonded_neighbours_Å": {"Pd49": "9 Pd at 2.73 to 2.81", "N65": "F67 1.37, F68 1.37, F66 1.62, Pd61 2.06", "F66": "N65 1.62"}, "bader_charges_e": {"Pd49": 0.07, "N65": 0.68, "F66": -0.38, "sum over the atoms from the gas": -0.25}, "moments_muB": {"cell": 24.96, "Pd49": 0.35, "N65": 0.0, "F66": 0.01}, "work_function_eV": 5.28, "dipole_e_Å": -0.01, "other_bonds_since_the_reactants": "Pd61–N65 formed"}, {"state": "the path's end", "is": "a minimum", "energy_eV": -1.9, "lengths_Å": {"F66–N65": 4.24, "Pd49–F66": 2.23}, "bonded_neighbours_Å": {"Pd49": "F66 2.23, 9 Pd at 2.67 to 2.86", "N65": "F67 1.41, F68 1.41, Pd61 1.96", "F66": "Pd52 2.23, Pd49 2.23, Pd53 2.24"}, "bader_charges_e": {"Pd49": 0.16, "N65": 0.35, "F66": -0.64, "sum over the atoms from the gas": -0.97}, "moments_muB": {"cell": 24.97, "Pd49": 0.38, "N65": -0.06, "F66": 0.09}, "work_function_eV": 5.72, "dipole_e_Å": -0.26, "other_bonds_since_the_reactants": "Pd52–F66, Pd53–F66 and Pd61–N65 formed"}]}, "structures": {"about": "Positions in Å of the reacting groups and the atoms that hold them, with the vacuum along +z. The minima and saddles are r²SCAN+rVV10's. The slab is periodic in its plane, so two bonded atoms may be printed a cell apart.", "the path's start": "Pd49 0.02 6.35 12.72; Pd52 1.38 3.97 12.73; Pd53 2.75 6.35 12.73; Pd61 -2.75 6.35 12.80; N65 -2.71 6.37 15.05; F66 -1.46 6.39 15.65; F67 -3.34 7.44 15.67; F68 -3.31 5.29 15.68", "the saddle": "Pd49 0.03 6.36 12.75; Pd52 1.39 3.97 12.72; Pd53 2.76 6.36 12.73; Pd61 -2.78 6.37 12.81; N65 -2.35 6.33 14.83; F66 -0.75 6.30 15.14; F67 -2.72 7.40 15.61; F68 -2.77 5.27 15.59", "the path's end": "Pd49 -0.04 6.38 12.72; Pd52 1.38 3.90 12.73; Pd53 2.81 6.39 12.73; Pd61 -2.77 6.36 12.86; N65 -2.75 6.32 14.82; F66 1.37 5.55 14.23; F67 -3.59 7.36 15.28; F68 -3.48 5.19 15.25"}, "notes_on_the_results": {"doubts": ["r²SCAN+rVV10 makes this slab magnetic, which is probably an artefact of the functional, and an adsorbate that quenches its moments pays for that."]}, "run_times": ["search for the step's paths with the learned potential PET-MAD and D3(BJ) (68 atoms): 452 s on 16 vCPUs (Intel Xeon).", "starts for a second search with the learned potential PET-MAD and D3(BJ) (68 atoms): 345 s on 8 vCPUs (AMD EPYC).", "searches for saddles and their ends with a learned potential, and not DFT (68 atoms): 19 s on one shared H100.", "single points on a second search's paths with the learned potential PET-MAD and D3(BJ) (68 atoms): 24 s on 4 vCPUs (AMD EPYC).", "r²SCAN+rVV10 relaxation, with the learned potential PET-MAD choosing the steps, 7 runs (64 to 68 atoms): 441 to 941 s each on 16 vCPUs (AMD EPYC, AMD EPYC 9755, Intel Xeon, Intel Xeon 6975P-C).", "r²SCAN+rVV10 single point, with a search for lower electronic states, 10 runs (64 to 68 atoms): 356 to 721 s each on 16 vCPUs (AMD EPYC, AMD EPYC 9755, Intel Xeon, Intel Xeon 6975P-C).", "r²SCAN+rVV10 relaxation of a molecule in the DFT code, with the learned potential PET-MAD choosing the steps (4 atoms): 17 s on 8 vCPUs (AMD EPYC).", "r²SCAN+rVV10 single point of a molecule in the DFT code, with a search for lower electronic states (4 atoms): 14 s on 8 vCPUs (AMD EPYC).", "r²SCAN+rVV10 search for saddles and their ends in the DFT code, with the learned potential PET-MAD choosing the steps (68 atoms): 9,671 s on 16 vCPUs (Intel Xeon).", "rev-vdW-DF2 single point, with a search for lower electronic states, 2 runs (64 to 68 atoms): 340 to 493 s each on 16 vCPUs (Intel Xeon, Intel Xeon 6975P-C).", "RPBE single point, with a search for lower electronic states, 2 runs (64 to 68 atoms): 399 to 534 s each on 16 vCPUs (AMD EPYC, Intel Xeon 6975P-C).", "rev-vdW-DF2 single point of a molecule in the DFT code, with a search for lower electronic states (4 atoms): 11 s on 8 vCPUs (AMD EPYC).", "RPBE single point of a molecule in the DFT code, with a search for lower electronic states (4 atoms): 6 s on 8 vCPUs (AMD EPYC).", "rev-vdW-DF2 single points on 3 structures in the DFT code, with a search for lower electronic states (68 atoms): 861 s on 16 vCPUs (AMD EPYC).", "RPBE single points on 3 structures in the DFT code, with a search for lower electronic states (68 atoms): 1,667 s on 16 vCPUs (Intel Xeon).", "r²SCAN+rVV10 force constants by finite differences in the DFT code, 4 runs (64 to 68 atoms): 797 to 5,399 s each on 16 vCPUs (AMD EPYC, Intel Xeon, Intel Xeon 6975P-C).", "r²SCAN+rVV10 force constants by finite differences in the DFT code (4 atoms): 47 s on 8 vCPUs (AMD EPYC)."]}